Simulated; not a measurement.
{"formula": "Pd4Pt2Ga", "space_group": "P1", "property": "Bader charges", "method": {"name": "r²SCAN, with Bader's analysis of the density", "program": "our DFT code", "known_error": "In our tests on over 100 crystals, our DFT code's and VASP's mean charges of an element differed by 0.01 e in the median, and by about 0.3 e at most, in perchlorates, where our DFT code's match a calculation with all the electrons."}, "notes": ["Sites are numbered by element in the order of the structure's list, and are given only where an element's atoms differ by 0.05 e or more.", "A Bader charge is not an oxidation state: in a salt it's usually smaller, and in an alloy it also counts how the atoms share the space.", "Our own script averages the atoms' charges, and gives any maximum of the density on a bond between two like atoms of a non-metal or metalloid to those atoms.", "Electrons between the atoms, as in an electride, count as an atom's unless the density has a maximum there.", "The values leave out spin–orbit coupling."], "values": {"mean_charges_e": {"Pd": -0.06, "Pt": -0.27, "Ga": 0.8}, "charges_of_unlike_sites_e": {"Pd1": -0.08, "Pd2": -0.07, "Pd3": -0.1, "Pd4": -0.05, "Pd5": -0.1, "Pd6": -0.07, "Pd7": 0.0, "Pd8": -0.04, "Pt1": -0.32, "Pt2": -0.19, "Pt3": -0.36, "Pt4": -0.21}, "mean_basin_volumes_Å3": {"Pd": 14.8, "Pt": 16.8, "Ga": 11.3}}, "structure": {"cell": {"a": 5.519, "b": 6.214, "c": 7.184, "alpha": 106.12, "beta": 110.43, "gamma": 102.27}, "sites": [["Pd", "1a", 0, 0, 0], ["Pd", "1a", 0.0608, 0.5584, 0.8463], ["Pd", "1a", 0.2704, 0.2818, 0.4517], ["Pd", "1a", 0.4948, 0.9853, 0.9958], ["Pd", "1a", 0.6286, 0.1426, 0.7168], ["Pd", "1a", 0.6914, 0.7009, 0.5689], ["Pd", "1a", 0.7602, 0.2748, 0.4194], ["Pd", "1a", 0.8446, 0.8497, 0.2841], ["Pt", "1a", 0.197, 0.714, 0.5698], ["Pt", "1a", 0.3453, 0.8494, 0.2837], ["Pt", "1a", 0.4182, 0.4168, 0.1107], ["Pt", "1a", 0.9293, 0.4256, 0.1428], ["Ga", "1a", 0.1032, 0.1153, 0.706], ["Ga", "1a", 0.5871, 0.5832, 0.8593]], "relaxed_in": "r²SCAN", "starting_structure": "a calculated one from the Alexandria database"}, "ground_state": {"method": "r²SCAN", "program": "our DFT code", "energy_above_hull_meV_per_atom": 17, "magnetic_order": "none"}, "run_times": {"this_property": ["Our DFT code, r²SCAN single point with Bader charges (14 atoms, 432 k-points): 42 s on 16 vCPUs (AMD EPYC)."]}}